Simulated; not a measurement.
{"film": "amorphous In–Zn oxide (In:Zn = 2:1)", "defect": "an added H₂ molecule", "series": "H₂ molecules in amorphous In–Zn oxide (In:Zn = 2:1), from site to site", "method": "Plane-wave PAW DFT in our DFT code, at the one k-point (¼, ¼, ¼) and at the film's own fixed lattice. r²SCAN found the structures, with the middle of a smooth cutoff at 330 eV in the searches and then at 540 eV. HSE06, DD-PBE0 and HISS are single points at those structures, at 510 eV. DD-PBE0 has 1/ε∞ = 0.246 of exact exchange, by the film's calculated ε∞, and HISS is a double range-separated hybrid. An even number of electrons was relaxed without spin, and then tested for a lower magnetic state in r²SCAN, but in the hybrids only at saddles with a narrow gap. \"HSE06, relaxed\" is no single point, but has each structure converged again in HSE06. At each charge DFT relaxed starting structures about the site, and for a full shell that stayed there a learned potential proposed more. The lowest form at the site was taken, which needn't be the lowest in the cell. Where hops were searched, it then settled, step by step, into any lower minimum that it reaches with its electrons kept, either over less than 0.2 eV or, if that minimum is no hop away, by a way no higher than its lowest hop. Values are for the settled form unless they say otherwise. Only intact H₂ was searched, and a split pair may lie lower. Its turning is treated as a harmonic vibration, which is crude in a wide void. A formation energy has the Fermi level at the conduction edge, counts O from ½O₂ and H from ½H₂ at rest, and has Kumagai and Oba's correction for a charge's images. A level (q/q′) is the Fermi level at which those charges tie. Levels are counted from the same method's conduction edge in the perfect cell, with its atoms at rest, so a negative one is in the gap and a positive one in the band. That edge is at Γ, from a 2×2×2 mesh. Electrons that spread over more than a quarter of the atoms are the band's, and give no value. Atoms' shares and charges, lengths and harmonic wavenumbers are r²SCAN's. A free energy adds the ideal gas and three modes for each atom that comes or goes, and no other change in the film's vibrations or edges. To see whether the glass itself had relaxed, each full shell's form was undone, with any missing O put back in the best of up to 25 holes. A form one hop away wasn't, and may include such a gain. It's the end of one of the lowest few hops, and others may end lower. In, Ga and Zn count as bonded to O within 2.65, 2.35 and 2.5 Å, and to H within 2.45, 2.2 and 2.25. A bond to O is broken or made if it passes that by 0.15 Å on both sides. Coordinates are in Å from the O, the vacant site, the H or the middle of two H.", "film's_making": "The film is modelled by 8 cubic, periodic and stoichiometric cells of 168 atoms, with no surface and no hydrogen of their own. A learned potential cooled each from a melt, at 30 K/ps from 1,900 to 700 K, at no pressure. Most compositions were cooled more slowly, but those like this one then tend to crystallise. r²SCAN relaxed the cells to zero pressure, though a cube keeps a shear stress of about 1 GPa, and aged them: it put a vacancy (neutral, and +2) or a proton at each O, or a hydride beside each metal atom, relaxed, undid that and relaxed again, and kept any form that was over 0.04 eV lower with no O–O or metal–metal bond. A wider search can still find lower ones. A sputtered or ALD film isn't made so, and its structure may differ.", "known_errors": "At 34 sites r²SCAN's search was repeated with twice the effort and another seed. Of their 60 forms, 49 kept their energy within 0.05 eV. Seven came out lower, by up to 0.4 eV (about 30% of r²SCAN's gap), and four higher, by up to 0.75. Forms in five compositions were relaxed again in cells eight times as large, in r²SCAN at the lower cutoff and with no new search. Some bare vacancies then gave their electrons to the band, and fell by 0.4 to 1.5 eV (30% of r²SCAN's gap or more), so the small cell can hold forms that a film wouldn't. They were all three neutral ones whose filled level lay within 0.3 eV of the conduction edge, three of 13 from there to 0.7, and seven of nine at +1 within 0.6, but none of 13 deeper forms. With electrons kept at the defect, 39 levels moved by 0.05 eV (root mean square; 4% of that gap), and 81 formation energies by 0.06, but 20 others, in which more than five atoms move over 0.5 Å, by 0.18 (15%). At the same structures, 16 r²SCAN levels differed in VASP by 0.04 eV, and 40 formation energies by 0.07 (root mean squares; 3 and 5% of the gap). From each method's conduction edge, 29 levels lay on average 0.57 eV higher in r²SCAN than in the RPA with G₀W₀'s edge, and 0.40 higher in HSE06 (19 and 14% of G₀W₀'s gap). DD-PBE0's and HISS's differed from the RPA's by 2 and 5% of it (root mean squares), though their gaps are 17% wider.", "lab_check": "We found no measured energy of H₂ in such a film, so that is unchecked. In crystalline ZnO, r²SCAN's harmonic H–H stretch was 1.4% under the one that measured lines imply.", "cell": {"atoms": "In48 Zn24 O96", "side_Å": 13.01, "film's_density_g/cm³": 6.48}, "site": "cell 6, site 111, an O that was chosen beside its cell's widest void", "cell's_gap_eV": {"r²SCAN": 0.78, "HSE06": 1.84, "DD-PBE0": 2.48, "HISS": 2.74, "HSE06, relaxed": 1.9}, "charges": [{"charge": "0", "starting_structures": "33, of which 8 went to another place or bonding", "hydrogen_is": "H₂", "hydrogen": [{"nearest_O_Å": 2.351, "other_H_Å": 0.744, "Bader_charge_e": 0.01}, {"nearest_O_Å": 2.325, "other_H_Å": 0.744, "Bader_charge_e": -0.03}], "from_the_chosen_site_Å": 2.58, "film's_change": {"furthest_move": "In by 0.09 Å"}, "atoms_within_3.5_Å_xyz": "H -0.15 0.14 -0.31; H 0.15 -0.14 0.31; O -2.35 -0.53 0.90; O 0.30 2.21 -1.32; O 1.49 -0.24 -2.14; O -0.01 -0.66 2.57; O 1.65 1.76 1.12; In -0.94 -2.28 1.12; In 2.29 1.44 -0.85; Zn 0.06 2.80 0.51; In 0.57 -2.12 -1.84; O 1.48 -2.47 0.06; O -1.28 -2.50 -0.92; Zn -2.89 0.63 -0.67; O -1.96 1.07 -2.36; In -1.87 0.60 2.63; In 1.72 0.55 2.76; O -0.85 2.41 2.18; In 0.05 0.87 -3.34", "H's_wavenumbers_cm⁻¹": [4330, 668, 475, 423, 363, 272], "formation_energy_eV": {"r²SCAN": 0.33, "HSE06": 0.43, "DD-PBE0": 0.42, "HISS": 0.34, "HSE06, relaxed": 0.43}, "to_add_for_a_free_energy_eV": {"for its H, against 0.05 bar of H₂": {"100 °C": 0.61, "250 °C": 0.81, "400 °C": 1.02}}}], "note_on_the_runs": "A run of rough relaxations has up to four, with the time of all and the steps of the longest.", "run_times": ["rough r²SCAN relaxations of a search, in our DFT code, 11 runs (168 to 170 atoms): 49 to 805 s each on 4 vCPUs (AMD EPYC).", "relaxations with a learned potential, and not DFT (170 atoms): 8 s on one shared H100.", "r²SCAN relaxation and single point, in our DFT code, 2 runs (168 to 170 atoms): 157 to 250 s each on 8 vCPUs (AMD EPYC).", "single points in HSE06, DD-PBE0, HISS, with the search for lower states, in our DFT code, 2 runs (168 to 170 atoms): 42 to 47 s each on one H200.", "HSE06 relaxation and single point, in our DFT code (170 atoms): 25 s on one H100.", "r²SCAN force constants by finite differences, in our DFT code (170 atoms): 535 s on 8 vCPUs (AMD EPYC).", "the molecule H₂ in each method, in our DFT code (2 atoms): 141 s on 8 vCPUs (AMD EPYC).", "HSE06 relaxation and single point, in our DFT code (168 atoms): 20 s on one H200.", "single points in r²SCAN, HSE06, DD-PBE0, HISS, with the search for lower states, in our DFT code (168 atoms): 130 s on one H200.", "single points in HSE06, with the search for lower states, in our DFT code (168 atoms): 42 s on one H100."]}